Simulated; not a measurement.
{"formula": "CsReO4", "space_group": "Pnma", "property": "surface energy and band edges", "of": {"face": "(1 0 1)", "termination": "O, with O at 0.77 Å, Re at 1.72 Å, O at 2.11 Å, ReO2 at 2.23 Å, 2 O at 2.38 Å and Cs at 3.17 Å beneath it as cut"}, "method": {"name": "r²SCAN on a slab, with HSE06 for the band edges that are marked so", "program": "dft", "known_error": "In our tests on ten faces, ionisation energies were on average 0.4 eV off in HSE06 and 0.8 in r²SCAN, and up to 1.1 and 1.7 too low (MgO), and seven faces' affinities 0.3 and 0.4 eV off on average, and up to 0.9 and 1.2; the surface energy is untested."}, "notes": ["The band edges are the crystal's own, and leave out the face's states in the gap.", "The cut isn't flat, but goes round some atoms.", "The cut breaks 17.2 Cs–O (3.11 to 3.57 Å) bonds per nm², for the two new faces together.", "The slab is bare and stoichiometric. A learned potential (PET-OMat) chose its cut and starting positions, from which r²SCAN relaxed it, with its middle held. A reconstruction may have been missed.", "The values leave out spin–orbit coupling.", "The remaining notes are on the crystal's structure and ground state.", "The gap in r²SCAN is typically 20 to 30% too narrow, by our tests."], "values": {"surface_energy_J_per_m2": 0.22, "ionisation_energy_eV": 8.9, "electron_affinity_eV": 3.96, "ionisation_energy_hse06_eV": 9.67, "electron_affinity_hse06_eV": 3.65, "gap_at_face_eV": 4.25, "filled_surface_states_above_valence_top_eV": 0.69, "tensile_surface_stress_averaged_over_directions_N_per_m": 0.0, "outer_atoms_move_out_from_slab_middle_A": {"O": -0.18}}, "structure": {"cell": {"a": 5.719, "b": 6.04, "c": 14.295}, "sites": [["Cs", "4c", 0.0267, 0.25, 0.1286], ["Re", "4c", 0.4543, 0.25, 0.882], ["O", "4c", 0.1266, 0.25, 0.5187], ["O", "4c", 0.1615, 0.25, 0.9136], ["O", "8d", 0.0134, 0.0163, 0.6836]], "relaxed_in": "r²SCAN", "starting_structure": "a calculated one from the Materials Project", "slab": {"atoms": 72, "thickness_A": 15.9, "surface_cell": {"a": 6.04, "b": 15.4, "gamma": 90.0}}}, "ground_state": {"method": "r²SCAN", "program": "dft", "energy_above_hull_meV_per_atom": 0, "magnetic_order": "none"}, "notes_on_the_results": {"notes": ["Another cut of this face gives 0.16 J/m²."]}, "run_times": {"this_property": ["The learned potential PET-OMat, first guess at the structure, which DFT may not use (24 atoms): 12 s on 4 vCPUs (AMD EPYC).", "The learned potential PET-OMat, screening and relaxations of candidate slabs, 3 runs (at most 128 atoms): from 3.0 min (1 face) to 8.9 min (12 faces) on 16 vCPUs (Intel Xeon), summing to 16 min.", "r²SCAN relaxation in a fixed cell, 12 runs (cell with vacuum): from 12 s (48 atoms, 9 k-points, 5 steps) to 1.8 min (72 atoms, 6 k-points, 5 steps) on 16 vCPUs, summing to 8.5 min.", "r²SCAN single point, 11 runs: from 8 s (24 atoms, 6 k-points, cell with vacuum) to 70 s (48 atoms, 3 k-points, cell with vacuum) on 4 vCPUs, summing to 7.0 min.", "r²SCAN single point, 10 runs (cell with vacuum): from 14 s (48 atoms, 16 k-points) to 2.2 min (72 atoms, 8 k-points) on 16 vCPUs, summing to 8.2 min.", "r²SCAN single point with band energies, 6 runs (cell with vacuum): from 22 s (48 atoms, 16 k-points, bands at 22 k-points) to 76 s (72 atoms, 8 k-points, bands at 18 k-points) on 16 vCPUs, summing to 5.5 min.", "r²SCAN single point with band energies, 2 runs (24 atoms, bands at 1 k-point): 20 s (12 k-points) and 22 s (18 k-points) on 4 vCPUs (Intel Xeon).", "HSE06 single point with band energies (24 atoms, 12 k-points, bands at 3 k-points): 43 s on 16 vCPUs (Intel Xeon).", "HSE06 single point, 6 runs (cell with vacuum): from 26 s (24 atoms, 6 k-points) to 55 s (48 atoms, 3 k-points) on 16 vCPUs, summing to 4.5 min.", "Together these used 12 vCPU-hours.", "These runs were for 6 cuts of its faces together."]}}